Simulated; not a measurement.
{"material": "Ni₃B on SiGe(110)", "family": "metallic compounds on silicon and germanium", "design": {"semiconductor": "SiGe", "face": "(110)", "contact": "Ni3B"}, "name": "Ni₃B on SiGe(110)", "semiconductor": "SiGe", "semiconductor_face": "(110)", "contact": "Ni3B", "contact_structure": "relaxed from COD 8102955", "contact_space_group": "Pnma", "spin": "none, so any magnetic order is left out", "terminating_element": null, "segregated_element": null, "method": "Periodic cells of alternating semiconductor and contact, each with two interfaces and its own orientation of the contact, which takes the strain. The learned potential PET-MAD chose each cell's endings and arrangement. Our DFT code then relaxed all but the semiconductor's middle in r²SCAN (PAW, 480 eV). A barrier joins r²SCAN's Fermi level to the bulk's HSE06 band edges through the electrostatic potential in that middle, with spin–orbit coupling in the valence edge. It and the interface energy are means of the cell's two interfaces. The interface energy is against the bulk semiconductor and the strained contact, whose strain energy is the learned potential's, at the chemical potentials given, which are in the middle of any range that is left free, and against the pure element for any added atoms. That with no reservoir has each cell at the potentials that favour it least, of those that the two crystals allow. A relaxation has settled once its forces are under 0.12 eV/Å and the next step promises under 0.03 eV, or once they are under 0.35 eV/Å and two steps have gained under 0.03 eV.", "check_against_measurements": {"summary": "This method failed its comparison with measurements on such contacts. Against published barriers of 12 compound contacts on Si and Ge, half of them sputtered nitrides and most with one reading, it was 0.30 eV off (root mean square). The difference between two contacts was 0.36 eV off, which is worse than the 0.26 eV of predicting none, and had the right sign in only 7 of 18 pairs that differ by 0.2 eV or more. Three of the nitrides, including the worst miss, had an amorphous layer at the interface, which the calculation lacks, but it fails without them too. SiGe and interface energies are unchecked. So these values are this method's, and aren't known to be a real contact's.", "properties": {}}, "notes": ["every interface is clean and at 0 K; the search lets the outer 3 to 4 Å of each crystal mix, which for a reactive metal can take up most or all of the contact, as that may be only 11 Å thick", "the search is short and can miss the lowest arrangement, and the barriers have no image lowering or band bending", "the k-mesh is shifted to leave out the zone's centre, so states at a band's very edge aren't sampled; a negative barrier means that the Fermi level lies in the band, and its size is rough", "VASP supplied the band edges' small steps from the k-mesh to the true extrema, and the spin–orbit shift", "SiGe is an ordered crystal, which stands for the alloy with equal parts"], "caution": "Some of these results are doubtful; see the notes after them.", "electron_barrier_eV": 0.71, "hole_barrier_eV": 0.32, "hse06_band_gap_eV": 1.03, "interface_energy_J_per_m2": 0.47, "interface_energy_with_no_reservoir_J_per_m2": 0.64, "values_are": "means over the cells", "cells_without_a_result": 0, "barrier_standard_error_eV": 0.08, "barrier_standard_error_is": "from the 0.14 eV by which such a contact's cells usually scatter", "chemical_potentials_against_the_elements_eV": {"Si": 0.01, "Ge": 0.01, "Ni": -0.16, "B": -0.5}, "cells": [{"contact_face": "(010)", "contact_strains_percent": [0.9, -3.5], "area_angstrom2": 87.0, "formula": "B32Ge52Ni109Si53", "electron_barrier_eV": 0.76, "hole_barrier_eV": 0.28, "interface_energy_J_per_m2": 0.22, "k_mesh": [4, 2, 1], "largest_force_eV_per_angstrom": 0.097, "relaxation_settled": true, "thickest_mixed_layer_angstrom": 2.1, "contact_atoms": 141, "contact_atoms_over_3.6_angstrom_from_the_semiconductors": 83, "structure_from_the_learned_potential": {"lattice_angstrom": [[3.921, 5.545, 0.0], [-11.762, 5.545, 0.0], [-2.461, 1.107, 39.91]], "species": ["B", "B", "B", "B", "B", "B", "B", "Ni", "Ni", "Ni", "Ni", "Ni", "Ni", "B", "Ni", "Ni", "Ni", "Ni", "Ni", "Ni", "Ni", "Ni", "Ni", "Ni", "Si", "Si", "Ni", "Si", "Ge", "Si", "Ge", "Ni", "Ge", "Ge", "Ni", "Ni", "Ni", "Ge", "Si", "Ge", "Si", "Si", "Ge", "Ge", "Si", "Si", "Ge", "Si", "Ge", "Si", "Ge", "Ge", "Si", "Si", "Si", "Si", "Si", "Ge", "Ge", "Ge", "Ge", "Si", "Si", "Si", "Si", "Ge", "Ge", "Ge", "Ge", "Si", "Si", "Si", "Si", "Ge", "Ge", "Ge", "Ge", "Si", "Si", "Si", "Si", "Ge", "Ge", "Ge", "Ge", "Si", "Si", "Si", "Si", "Ge", "Ge", "Ge", "Ge", "Si", "Si", "Si", "Si", "Ge", "Ge", "Ge", "Ge", "Si", "Si", "Si", "Si", "Ge", "Ge", "Ge", "Ge", "Ge", "Ge", "Ge", "Si", "Si", "Ge", "Si", "Si", "Si", "Ge", "Si", "Ge", "Si", "Si", "Ge", "Ge", "Ni", "Ge", "Ge", "Ni", "Ge", "Ni", "Ge", "Si", "Si", "Ni", "Ni", "Ni", "Ni", "Ni", "Si", "Si", "Si", "Ni", "Ni", "Ni", "Ni", "Ni", "Ni", "Ni", "Ni", "B", "B", "Ni", "Ni", "Ni", "Ni", "Ni", "Ni", "Ni", "B", "B", "Ni", "B", "B", "B", "B", "Ni", "Ni", "Ni", "Ni", "Ni", "Ni", "Ni", "Ni", "Ni", "Ni", "Ni", "Ni", "Ni", "Ni", "Ni", "Ni", "Ni", "Ni", "Ni", "Ni", "Ni", "Ni", "Ni", "Ni", "B", "B", "B", "B", "B", "B", "B", "B", "Ni", "Ni", "Ni", "Ni", "Ni", "Ni", "Ni", "Ni", "Ni", "Ni", "Ni", "Ni", "Ni", "Ni", "Ni", "Ni", "Ni", "Ni", "Ni", "Ni", "B", "B", "B", "B", "Ni", "Ni", "Ni", "Ni", "B", "B", "B", "B", "Ni", "Ni", "Ni", "Ni", "Ni", "Ni", "Ni", "Ni", "Ni", "Ni", "Ni", "Ni", "Ni", "Ni", "Ni", "Ni"], "cartesian_positions_angstrom": [[-8.385, 8.193, -14.846], [-7.394, 4.046, -14.818], [-4.592, 3.156, -14.77], [-2.498, 5.394, -14.775], [-10.458, 6.005, -14.793], [0.305, 4.602, -14.712], [-1.458, 1.173, -14.686], [-8.061, 10.233, -14.682], [-4.444, 5.779, -14.671], [-7.059, 6.075, -14.667], [1.43, 2.998, -14.681], [-1.187, 3.222, -14.64], [-2.202, 7.421, -14.64], [-5.545, 7.432, -14.572], [-5.408, 9.965, -14.619], [0.502, 7.13, -14.542], [-5.892, 4.138, -13.491], [-9.102, 6.736, -13.499], [-6.966, 8.288, -13.456], [-1.017, 5.447, -13.363], [-3.256, 3.89, -13.33], [1.643, 5.271, -13.326], [0.074, 1.279, -13.314], [-4.135, 8.331, -13.272], [-3.218, 6.242, -12.767], [-7.808, 5.132, -12.564], [-5.626, 6.42, -12.526], [1.622, 2.843, -12.426], [-7.902, 10.165, -12.302], [0.554, 6.969, -12.23], [-1.246, 3.338, -12.254], [-1.558, 7.668, -12.141], [-5.665, 8.83, -11.575], [-4.699, 4.263, -11.501], [-9.926, 5.797, -11.27], [1.989, 4.385, -10.846], [0.141, 2.376, -10.737], [-2.111, 1.346, -10.036], [-7.875, 5.735, -10.093], [-1.778, 6.661, -10.052], [-0.011, 0.057, -9.942], [-0.092, 4.798, -9.965], [-9.424, 7.673, -9.846], [-5.849, 7.059, -9.797], [-3.94, 5.572, -9.695], [-1.952, 8.215, -8.041], [-7.793, 4.222, -8.06], [-2.05, 2.627, -7.884], [-7.796, 9.89, -7.813], [-5.877, 8.446, -7.84], [-3.949, 4.094, -7.811], [-0.076, 4.019, -7.725], [2.03, 2.902, -7.652], [-7.773, 5.5, -5.959], [-3.93, 5.533, -5.887], [0.028, 0.079, -5.829], [-0.078, 5.534, -5.872], [-5.862, 6.966, -5.912], [-2.001, 6.966, -5.941], [-9.714, 6.907, -5.841], [-2.014, 1.341, -5.867], [-5.881, 8.317, -3.921], [-5.881, 2.772, -3.921], [1.96, 2.772, -3.921], [-1.96, 2.772, -3.921], [-7.841, 4.158, -3.921], [-3.921, 4.158, -3.921], [-7.841, 9.703, -3.921], [0.0, 4.158, -3.921], [-7.841, 5.545, -1.96], [-3.921, 5.545, -1.96], [0.0, 0.0, -1.96], [0.0, 5.545, -1.96], [-5.881, 6.931, -1.96], [-1.96, 6.931, -1.96], [-9.802, 6.931, -1.96], [-1.96, 1.386, -1.96], [-5.881, 8.317, 0.0], [-5.881, 2.772, 0.0], [1.96, 2.772, 0.0], [-1.96, 2.772, 0.0], [-7.841, 4.158, 0.0], [-3.921, 4.158, 0.0], [-7.841, 9.703, 0.0], [0.0, 4.158, 0.0], [-7.841, 5.545, 1.96], [-3.921, 5.545, 1.96], [0.0, 0.0, 1.96], [0.0, 5.545, 1.96], [-5.881, 6.931, 1.96], [-1.96, 6.931, 1.96], [-9.802, 6.931, 1.96], [-1.96, 1.386, 1.96], [-5.881, 8.317, 3.921], [-5.881, 2.772, 3.921], [1.96, 2.772, 3.921], [-1.96, 2.772, 3.921], [-7.841, 4.158, 3.921], [-3.921, 4.158, 3.921], [-7.841, 9.703, 3.921], [0.0, 4.158, 3.921], [-7.863, 5.527, 5.863], [-3.939, 5.557, 5.88], [-0.006, 0.008, 5.907], [0.032, 5.545, 5.883], [-5.918, 6.927, 5.882], [-1.942, 6.907, 5.88], [-9.803, 6.946, 5.919], [-1.948, 1.418, 5.899], [-7.842, 4.025, 7.723], [-3.944, 4.17, 7.829], [0.041, 4.195, 7.868], [-1.951, 2.843, 7.855], [-5.952, 8.315, 7.852], [-7.872, 9.76, 7.922], [-1.938, 8.243, 7.873], [-9.783, 8.324, 7.922], [-7.866, 5.352, 9.65], [-5.991, 6.823, 9.726], [0.112, 5.64, 9.796], [-9.729, 6.835, 9.821], [-3.91, 5.542, 9.832], [-0.054, 0.16, 9.843], [-1.94, 1.669, 9.941], [-1.927, 6.93, 9.923], [-1.869, 3.38, 11.558], [-7.824, 3.899, 11.572], [-4.162, 3.874, 11.588], [-4.57, 7.162, 11.621], [0.379, 4.266, 11.732], [-2.069, 7.967, 11.978], [-7.823, 10.478, 12.125], [-9.549, 7.239, 12.216], [-6.715, 6.979, 12.244], [-6.018, 9.191, 12.839], [-5.681, 5.041, 13.05], [0.094, 2.346, 13.042], [2.258, 3.74, 13.082], [-8.227, 5.498, 13.142], [-0.834, 6.459, 13.224], [-3.418, 6.43, 13.364], [-2.248, 2.339, 13.398], [-4.387, 3.112, 13.88], [-10.457, 5.915, 13.864], [-2.204, 4.63, 13.937], [2.665, 6.0, 13.929], [-3.321, 8.787, 13.938], [-7.941, 7.702, 13.989], [0.293, 4.671, 14.004], [-5.43, 7.293, 14.137], [-5.806, 4.032, 15.102], [-8.848, 6.143, 15.156], [-1.999, 7.069, 15.198], [0.635, 6.802, 15.197], [1.63, 2.551, 15.181], [-7.877, 9.843, 15.186], [-5.205, 9.659, 15.212], [-4.246, 5.324, 15.242], [-6.903, 5.662, 15.238], [0.091, 1.249, 15.22], [1.929, 4.568, 15.213], [-1.02, 2.878, 15.272], [-2.989, 3.277, 15.376], [-0.896, 5.455, 15.387], [-6.676, 8.331, 15.388], [-3.932, 7.385, 15.42], [-2.243, 4.678, 16.526], [-3.196, 8.879, 16.46], [-8.098, 7.45, 16.474], [2.647, 6.043, 16.456], [0.414, 4.545, 16.492], [-4.582, 3.179, 16.48], [-5.504, 7.329, 16.572], [-10.373, 5.954, 16.446], [-2.456, 2.41, 17.323], [-3.388, 6.602, 17.336], [-8.286, 5.212, 17.332], [2.499, 3.794, 17.292], [0.203, 2.279, 17.318], [-0.782, 6.461, 17.33], [-5.679, 5.095, 17.347], [-6.658, 9.264, 17.322], [-3.681, 4.371, 18.579], [-4.642, 8.547, 18.585], [-9.541, 7.15, 18.558], [1.236, 5.744, 18.565], [-1.004, 4.058, 18.569], [-2.0, 8.245, 18.574], [-6.898, 6.854, 18.592], [-7.872, 11.015, 18.552], [0.95, 3.723, 18.546], [-3.979, 2.362, 18.588], [-4.941, 6.524, 18.595], [-9.837, 5.141, 18.578], [-1.159, 1.524, 18.564], [-2.13, 5.658, 18.587], [-7.033, 4.306, 18.584], [-8.004, 8.463, 18.573], [0.204, 2.312, 19.809], [-0.78, 6.468, 19.818], [-5.677, 5.086, 19.831], [-6.656, 9.252, 19.817], [-2.421, 2.417, 19.822], [-3.391, 6.584, 19.833], [-8.298, 5.199, 19.838], [2.487, 3.817, 19.809], [0.388, 4.57, 20.64], [-4.518, 3.177, 20.658], [-5.492, 7.345, 20.654], [-10.4, 5.958, 20.64], [-2.238, 4.673, 20.648], [-3.211, 8.835, 20.67], [-8.111, 7.457, 20.651], [2.672, 6.067, 20.648], [-1.024, 2.927, 21.883], [-2.0, 7.064, 21.905], [-6.891, 5.685, 21.9], [-7.874, 9.846, 21.899], [-0.879, 5.463, 21.89], [-5.779, 4.08, 21.911], [-6.761, 8.244, 21.9], [0.103, 1.324, 21.889], [1.645, 2.628, 21.881], [0.653, 6.779, 21.9], [-4.244, 5.386, 21.91], [-5.221, 9.538, 21.911], [-2.98, 3.253, 21.917], [-3.952, 7.405, 21.914], [-8.846, 6.012, 21.886], [1.94, 4.639, 21.886], [-2.236, 4.695, 23.14], [-3.196, 8.828, 23.173], [-8.123, 7.452, 23.125], [2.671, 6.077, 23.141], [0.407, 4.582, 23.146], [-4.533, 3.168, 23.175], [-5.504, 7.337, 23.162], [-10.389, 5.943, 23.145], [-2.429, 2.453, 23.966], [-3.394, 6.591, 23.984], [-8.28, 5.21, 23.944], [2.534, 3.828, 23.974], [0.21, 2.313, 23.927], [-0.794, 6.472, 24.011], [-5.675, 5.069, 24.01], [-6.695, 9.227, 24.032]]}, "structure_relaxed_in_r2scan": {"lattice_angstrom": [[3.921, 5.545, 0.0], [-11.762, 5.545, 0.0], [-2.478, 1.075, 39.929]], "species": ["B", "B", "B", "B", "B", "B", "B", "Ni", "Ni", "Ni", "Ni", "Ni", "Ni", "B", "Ni", "Ni", "Ni", "Ni", "Ni", "Ni", "Ni", "Ni", "Ni", "Ni", "Si", "Si", "Ni", "Si", "Ge", "Si", "Ge", "Ni", "Ge", "Ge", "Ni", "Ni", "Ni", "Ge", "Si", "Ge", "Si", "Si", "Ge", "Ge", "Si", "Si", "Ge", "Si", "Ge", "Si", "Ge", "Ge", "Si", "Si", "Si", "Si", "Si", "Ge", "Ge", "Ge", "Ge", "Si", "Si", "Si", "Si", "Ge", "Ge", "Ge", "Ge", "Si", "Si", "Si", "Si", "Ge", "Ge", "Ge", "Ge", "Si", "Si", "Si", "Si", "Ge", "Ge", "Ge", "Ge", "Si", "Si", "Si", "Si", "Ge", "Ge", "Ge", "Ge", "Si", "Si", "Si", "Si", "Ge", "Ge", "Ge", "Ge", "Si", "Si", "Si", "Si", "Ge", "Ge", "Ge", "Ge", "Ge", "Ge", "Ge", "Si", "Si", "Ge", "Si", "Si", "Si", "Ge", "Si", "Ge", "Si", "Si", "Ge", "Ge", "Ni", "Ge", "Ge", "Ni", "Ge", "Ni", "Ge", "Si", "Si", "Ni", "Ni", "Ni", "Ni", "Ni", "Si", "Si", "Si", "Ni", "Ni", "Ni", "Ni", "Ni", "Ni", "Ni", "Ni", "B", "B", "Ni", "Ni", "Ni", "Ni", "Ni", "Ni", "Ni", "B", "B", "Ni", "B", "B", "B", "B", "Ni", "Ni", "Ni", "Ni", "Ni", "Ni", "Ni", "Ni", "Ni", "Ni", "Ni", "Ni", "Ni", "Ni", "Ni", "Ni", "Ni", "Ni", "Ni", "Ni", "Ni", "Ni", "Ni", "Ni", "B", "B", "B", "B", "B", "B", "B", "B", "Ni", "Ni", "Ni", "Ni", "Ni", "Ni", "Ni", "Ni", "Ni", "Ni", "Ni", "Ni", "Ni", "Ni", "Ni", "Ni", "Ni", "Ni", "Ni", "Ni", "B", "B", "B", "B", "Ni", "Ni", "Ni", "Ni", "B", "B", "B", "B", "Ni", "Ni", "Ni", "Ni", "Ni", "Ni", "Ni", "Ni", "Ni", "Ni", "Ni", "Ni", "Ni", "Ni", "Ni", "Ni"], "cartesian_positions_angstrom": [[-8.382, 8.246, -14.852], [-7.38, 4.07, -14.821], [-4.582, 3.17, -14.791], [-2.471, 5.411, -14.786], [-10.445, 6.053, -14.78], [0.315, 4.651, -14.692], [-1.431, 1.173, -14.683], [-8.051, 10.292, -14.686], [-4.426, 5.785, -14.708], [-7.057, 6.089, -14.702], [1.432, 3.026, -14.696], [-1.165, 3.25, -14.692], [-2.198, 7.439, -14.664], [-5.537, 7.436, -14.594], [-5.398, 10.0, -14.61], [0.517, 7.135, -14.588], [-5.871, 4.142, -13.497], [-9.077, 6.777, -13.512], [-6.949, 8.315, -13.479], [-0.995, 5.49, -13.35], [-3.254, 3.907, -13.367], [1.633, 5.316, -13.31], [0.086, 1.312, -13.301], [-4.126, 8.348, -13.298], [-3.218, 6.254, -12.819], [-7.788, 5.134, -12.608], [-5.609, 6.442, -12.596], [1.643, 2.872, -12.438], [-7.92, 10.156, -12.302], [0.527, 7.1, -12.273], [-1.229, 3.325, -12.338], [-1.617, 7.682, -12.098], [-5.668, 8.796, -11.576], [-4.683, 4.259, -11.512], [-9.86, 5.726, -11.289], [1.963, 4.383, -10.824], [0.12, 2.442, -10.763], [-2.118, 1.313, -10.074], [-7.906, 5.722, -10.042], [-1.776, 6.675, -10.01], [0.028, 0.072, -9.957], [-0.077, 4.823, -9.886], [-9.503, 7.616, -9.819], [-5.87, 7.046, -9.784], [-3.943, 5.555, -9.685], [-1.956, 8.209, -8.009], [-7.808, 4.2, -8.041], [-2.053, 2.594, -7.87], [-7.812, 9.88, -7.831], [-5.897, 8.42, -7.825], [-3.945, 4.078, -7.801], [-0.091, 3.996, -7.69], [2.017, 2.881, -7.629], [-7.783, 5.496, -5.947], [-3.934, 5.526, -5.882], [0.023, 0.063, -5.834], [-0.081, 5.524, -5.857], [-5.87, 6.957, -5.9], [-2.003, 6.954, -5.925], [-9.723, 6.898, -5.825], [-2.017, 1.326, -5.855], [-5.881, 8.317, -3.921], [-5.881, 2.772, -3.921], [1.96, 2.772, -3.921], [-1.96, 2.772, -3.921], [-7.841, 4.158, -3.921], [-3.921, 4.158, -3.921], [-7.841, 9.703, -3.921], [0.0, 4.158, -3.921], [-7.841, 5.545, -1.96], [-3.921, 5.545, -1.96], [0.0, 0.0, -1.96], [0.0, 5.545, -1.96], [-5.881, 6.931, -1.96], [-1.96, 6.931, -1.96], [-9.802, 6.931, -1.96], [-1.96, 1.386, -1.96], [-5.881, 8.317, 0.0], [-5.881, 2.772, 0.0], [1.96, 2.772, 0.0], [-1.96, 2.772, 0.0], [-7.841, 4.158, 0.0], [-3.921, 4.158, 0.0], [-7.841, 9.703, 0.0], [0.0, 4.158, 0.0], [-7.841, 5.545, 1.96], [-3.921, 5.545, 1.96], [0.0, 0.0, 1.96], [0.0, 5.545, 1.96], [-5.881, 6.931, 1.96], [-1.96, 6.931, 1.96], [-9.802, 6.931, 1.96], [-1.96, 1.386, 1.96], [-5.881, 8.317, 3.921], [-5.881, 2.772, 3.921], [1.96, 2.772, 3.921], [-1.96, 2.772, 3.921], [-7.841, 4.158, 3.921], [-3.921, 4.158, 3.921], [-7.841, 9.703, 3.921], [0.0, 4.158, 3.921], [-7.862, 5.534, 5.851], [-3.938, 5.557, 5.875], [-0.006, 0.008, 5.902], [0.03, 5.545, 5.88], [-5.913, 6.929, 5.88], [-1.944, 6.905, 5.88], [-9.805, 6.946, 5.915], [-1.949, 1.416, 5.895], [-7.837, 4.043, 7.705], [-3.946, 4.16, 7.815], [0.04, 4.196, 7.858], [-1.946, 2.838, 7.846], [-5.944, 8.328, 7.833], [-7.875, 9.756, 7.904], [-1.946, 8.247, 7.864], [-9.784, 8.325, 7.902], [-7.869, 5.361, 9.642], [-5.976, 6.835, 9.712], [0.109, 5.65, 9.788], [-9.735, 6.847, 9.809], [-3.899, 5.55, 9.798], [-0.05, 0.149, 9.817], [-1.933, 1.662, 9.934], [-1.922, 6.952, 9.925], [-1.851, 3.358, 11.563], [-7.825, 3.899, 11.549], [-4.143, 3.917, 11.595], [-4.564, 7.161, 11.605], [0.397, 4.235, 11.715], [-2.072, 7.986, 11.988], [-7.816, 10.465, 12.104], [-9.539, 7.232, 12.212], [-6.699, 6.957, 12.252], [-6.018, 9.175, 12.829], [-5.682, 5.034, 13.078], [0.098, 2.335, 13.068], [2.257, 3.735, 13.091], [-8.214, 5.488, 13.13], [-0.857, 6.455, 13.213], [-3.424, 6.439, 13.366], [-2.244, 2.312, 13.382], [-4.376, 3.109, 13.855], [-10.442, 5.914, 13.847], [-2.204, 4.617, 13.88], [2.683, 5.99, 13.92], [-3.312, 8.781, 13.937], [-7.944, 7.701, 13.972], [0.296, 4.678, 13.988], [-5.426, 7.277, 14.134], [-5.805, 4.037, 15.112], [-8.848, 6.136, 15.164], [-1.985, 7.08, 15.186], [0.644, 6.798, 15.189], [1.633, 2.57, 15.179], [-7.871, 9.853, 15.184], [-5.2, 9.651, 15.215], [-4.228, 5.32, 15.237], [-6.907, 5.676, 15.245], [0.102, 1.256, 15.204], [1.926, 4.585, 15.223], [-1.026, 2.891, 15.266], [-2.994, 3.292, 15.356], [-0.903, 5.448, 15.376], [-6.676, 8.327, 15.368], [-3.922, 7.387, 15.417], [-2.238, 4.668, 16.524], [-3.196, 8.878, 16.463], [-8.094, 7.457, 16.464], [2.658, 6.04, 16.448], [0.404, 4.543, 16.485], [-4.57, 3.182, 16.474], [-5.492, 7.353, 16.565], [-10.374, 5.965, 16.438], [-2.457, 2.396, 17.321], [-3.389, 6.587, 17.328], [-8.303, 5.202, 17.328], [2.487, 3.792, 17.29], [0.193, 2.28, 17.316], [-0.789, 6.459, 17.328], [-5.689, 5.096, 17.336], [-6.668, 9.272, 17.318], [-3.698, 4.368, 18.573], [-4.658, 8.545, 18.589], [-9.554, 7.144, 18.554], [1.224, 5.74, 18.557], [-1.017, 4.044, 18.57], [-2.013, 8.232, 18.566], [-6.91, 6.846, 18.579], [-7.887, 11.003, 18.55], [0.944, 3.716, 18.548], [-3.984, 2.358, 18.584], [-4.945, 6.519, 18.583], [-9.847, 5.137, 18.581], [-1.166, 1.523, 18.568], [-2.134, 5.656, 18.587], [-7.04, 4.304, 18.574], [-8.014, 8.461, 18.566], [0.195, 2.312, 19.81], [-0.788, 6.475, 19.819], [-5.691, 5.094, 19.826], [-6.673, 9.254, 19.817], [-2.431, 2.4, 19.826], [-3.398, 6.576, 19.83], [-8.305, 5.186, 19.84], [2.48, 3.802, 19.813], [0.395, 4.58, 20.641], [-4.518, 3.192, 20.649], [-5.488, 7.354, 20.647], [-10.394, 5.966, 20.641], [-2.231, 4.67, 20.641], [-3.201, 8.833, 20.669], [-8.104, 7.449, 20.646], [2.679, 6.059, 20.652], [-1.009, 2.943, 21.882], [-1.988, 7.073, 21.902], [-6.882, 5.7, 21.901], [-7.866, 9.851, 21.902], [-0.876, 5.464, 21.89], [-5.776, 4.084, 21.912], [-6.758, 8.237, 21.896], [0.106, 1.328, 21.89], [1.655, 2.628, 21.887], [0.664, 6.781, 21.907], [-4.236, 5.392, 21.906], [-5.218, 9.54, 21.91], [-2.974, 3.255, 21.905], [-3.949, 7.408, 21.906], [-8.844, 6.016, 21.89], [1.943, 4.643, 21.895], [-2.23, 4.691, 23.131], [-3.194, 8.818, 23.169], [-8.116, 7.456, 23.127], [2.685, 6.072, 23.15], [0.413, 4.596, 23.155], [-4.523, 3.175, 23.167], [-5.491, 7.353, 23.161], [-10.389, 5.952, 23.149], [-2.427, 2.444, 23.963], [-3.395, 6.576, 23.984], [-8.289, 5.195, 23.944], [2.528, 3.828, 23.985], [0.203, 2.324, 23.936], [-0.803, 6.466, 24.015], [-5.682, 5.068, 24.002], [-6.698, 9.236, 24.034]]}}, {"contact_face": "(100)", "contact_strains_percent": [4.3, -2.4], "area_angstrom2": 87.0, "formula": "B30Ge52Ni102Si54", "electron_barrier_eV": 0.64, "hole_barrier_eV": 0.39, "interface_energy_J_per_m2": 0.5, "k_mesh": [4, 2, 1], "largest_force_eV_per_angstrom": 0.044, "relaxation_settled": true, "thickest_mixed_layer_angstrom": 0.0, "contact_atoms": 132, "contact_atoms_over_3.6_angstrom_from_the_semiconductors": 83, "structure_from_the_learned_potential": {"lattice_angstrom": [[7.841, 0.0, 0.0], [0.0, 11.089, 0.0], [2.132, 2.62, 39.517]], "species": ["Ni", "Ni", "Ni", "Ni", "Ni", "Ni", "B", "B", "B", "Ni", "Ni", "Ni", "Ni", "Ni", "Ni", "B", "B", "B", "Ni", "Ni", "Ni", "Ni", "Ni", "Ni", "Ni", "Ni", "Ni", "Ni", "Ni", "Ni", "Si", "Si", "Si", "Si", "Ge", "Si", "Ge", "Ge", "Ge", "Ge", "Ge", "Ge", "Si", "Si", "Ge", "Si", "Si", "Si", "Si", "Si", "Si", "Ge", "Ge", "Ge", "Ge", "Si", "Si", "Si", "Si", "Ge", "Ge", "Ge", "Ge", "Si", "Si", "Si", "Si", "Ge", "Ge", "Ge", "Ge", "Si", "Si", "Si", "Si", "Ge", "Ge", "Ge", "Ge", "Si", "Si", "Si", "Si", "Ge", "Ge", "Ge", "Ge", "Si", "Si", "Si", "Si", "Ge", "Ge", "Ge", "Ge", "Si", "Si", "Si", "Si", "Ge", "Ge", "Ge", "Ge", "Si", "Si", "Si", "Si", "Ge", "Ge", "Ge", "Ge", "Ge", "Si", "Ge", "Ge", "Ge", "Si", "Si", "Si", "Ge", "Si", "Si", "Si", "Si", "Ge", "Ge", "Ge", "Ge", "Si", "Ge", "Ge", "Si", "Ge", "Si", "Si", "Si", "Ni", "Ni", "Ni", "Ni", "Ni", "Ni", "Ni", "Ni", "Ni", "Ni", "Ni", "Ni", "B", "B", "B", "Ni", "Ni", "Ni", "Ni", "Ni", "Ni", "B", "B", "B", "Ni", "Ni", "Ni", "Ni", "Ni", "Ni", "Ni", "Ni", "Ni", "Ni", "Ni", "Ni", "B", "B", "B", "Ni", "Ni", "Ni", "Ni", "Ni", "Ni", "B", "B", "B", "Ni", "Ni", "Ni", "Ni", "Ni", "Ni", "Ni", "Ni", "Ni", "Ni", "Ni", "Ni", "B", "B", "B", "Ni", "Ni", "Ni", "Ni", "Ni", "Ni", "B", "B", "B", "Ni", "Ni", "Ni", "Ni", "Ni", "Ni", "Ni", "Ni", "Ni", "Ni", "Ni", "Ni", "B", "B", "B", "Ni", "Ni", "Ni", "Ni", "Ni", "Ni", "B", "B", "B", "Ni", "Ni", "Ni", "Ni", "Ni", "Ni"], "cartesian_positions_angstrom": [[6.389, 8.914, -15.671], [4.369, 7.501, -15.635], [6.925, 3.852, -15.585], [3.729, 1.52, -15.529], [1.081, 5.219, -15.567], [1.794, 11.177, -15.485], [5.857, 1.942, -15.258], [3.205, 5.534, -15.241], [0.762, 9.298, -15.23], [6.6, 6.364, -14.85], [1.488, 2.598, -14.755], [4.234, 9.85, -14.727], [7.428, 10.784, -14.542], [4.744, 3.504, -14.531], [2.232, 7.13, -14.473], [5.566, 8.042, -14.152], [0.314, 4.164, -14.046], [3.104, 0.372, -13.961], [4.457, 5.927, -13.731], [5.157, 0.764, -13.666], [7.811, 8.244, -13.693], [7.168, 2.306, -13.725], [2.375, 4.529, -13.614], [2.075, 9.591, -13.504], [0.422, 5.987, -13.147], [1.289, 0.792, -13.108], [3.352, 2.239, -13.058], [6.302, 4.547, -12.992], [4.01, 8.121, -12.892], [6.002, 9.552, -12.798], [6.175, 6.981, -12.421], [7.002, 0.487, -12.426], [1.897, 7.484, -12.29], [5.498, 2.533, -12.14], [3.908, 10.291, -12.086], [1.613, 2.539, -11.81], [3.987, 4.458, -11.964], [0.435, 9.641, -11.765], [0.203, 4.358, -11.537], [5.842, 1.479, -9.894], [1.925, 1.452, -9.699], [5.924, 6.868, -9.927], [0.0, 11.118, -9.828], [3.877, 11.19, -9.842], [2.009, 6.936, -9.872], [3.944, 5.512, -9.792], [0.054, 5.589, -9.547], [5.867, 8.309, -7.97], [1.974, 8.358, -7.928], [5.898, 2.774, -7.855], [1.968, 2.785, -7.745], [3.933, 9.73, -7.923], [7.815, 9.7, -7.881], [3.933, 4.149, -7.826], [0.016, 4.139, -7.698], [-0.008, -0.021, -5.896], [-0.006, 5.594, -5.829], [3.937, -0.026, -5.903], [3.925, 5.564, -5.884], [5.871, 6.97, -5.929], [5.883, 1.376, -5.892], [1.969, 6.968, -5.924], [1.972, 1.346, -5.849], [1.96, 2.772, -3.921], [1.96, 8.317, -3.921], [5.881, 2.772, -3.921], [5.881, 8.317, -3.921], [0.0, 9.703, -3.921], [0.0, 4.158, -3.921], [3.921, 9.703, -3.921], [3.921, 4.158, -3.921], [3.921, 5.545, -1.96], [3.921, 0.0, -1.96], [0.0, 5.545, -1.96], [0.0, 0.0, -1.96], [1.96, 1.386, -1.96], [1.96, 6.931, -1.96], [5.881, 1.386, -1.96], [5.881, 6.931, -1.96], [5.881, 8.317, 0.0], [5.881, 2.772, 0.0], [1.96, 8.317, 0.0], [1.96, 2.772, 0.0], [3.921, 4.158, 0.0], [3.921, 9.703, 0.0], [0.0, 4.158, 0.0], [0.0, 9.703, 0.0], [0.0, 0.0, 1.96], [0.0, 5.545, 1.96], [3.921, 0.0, 1.96], [3.921, 5.545, 1.96], [5.881, 6.931, 1.96], [5.881, 1.386, 1.96], [1.96, 6.931, 1.96], [1.96, 1.386, 1.96], [1.96, 2.772, 3.921], [1.96, 8.317, 3.921], [5.881, 2.772, 3.921], [5.881, 8.317, 3.921], [0.0, 9.703, 3.921], [0.0, 4.158, 3.921], [3.921, 9.703, 3.921], [3.921, 4.158, 3.921], [3.908, 5.519, 5.892], [3.905, 0.049, 5.835], [0.01, 5.514, 5.919], [-0.002, 0.01, 5.887], [1.94, 1.418, 5.914], [1.958, 6.92, 5.897], [5.886, 1.417, 5.922], [5.885, 6.889, 5.835], [3.908, 9.703, 7.723], [5.863, 8.352, 7.703], [3.884, 4.125, 7.858], [0.008, 9.679, 7.828], [0.005, 4.164, 7.943], [1.972, 8.302, 7.872], [5.887, 2.789, 7.934], [1.935, 2.743, 7.949], [5.842, 6.951, 9.58], [3.963, 11.102, 9.625], [3.912, 5.544, 9.79], [0.014, 11.037, 9.799], [7.804, 5.639, 9.869], [5.92, 1.371, 9.885], [1.987, 1.31, 9.894], [1.936, 7.008, 9.918], [4.147, 9.876, 11.617], [5.588, 8.061, 11.66], [4.311, 4.125, 11.749], [0.127, 10.036, 11.996], [1.657, 8.102, 12.169], [7.43, 5.347, 12.267], [1.909, 1.968, 12.271], [5.846, 1.949, 12.292], [3.12, 6.069, 12.536], [1.972, 4.18, 12.907], [7.294, 7.83, 12.996], [7.813, 2.807, 13.017], [2.416, 10.116, 13.045], [5.26, 6.396, 13.106], [4.516, 0.358, 13.206], [3.82, 2.624, 13.481], [5.852, 4.062, 13.583], [0.602, 0.55, 13.673], [6.441, 10.081, 13.743], [3.309, 7.901, 13.772], [1.267, 6.406, 13.769], [2.722, 0.853, 13.979], [5.473, 8.18, 14.066], [0.357, 4.436, 14.128], [6.22, 1.538, 14.482], [3.704, 5.036, 14.552], [1.014, 8.864, 14.555], [1.697, 2.465, 14.779], [6.962, 5.984, 14.834], [4.331, 9.729, 14.836], [5.058, 3.087, 15.218], [7.752, 10.444, 15.236], [2.612, 6.692, 15.307], [2.081, 10.818, 15.529], [4.027, 1.16, 15.538], [4.714, 7.077, 15.587], [7.315, 3.445, 15.582], [6.688, 8.488, 15.606], [1.505, 4.841, 15.662], [0.803, 7.107, 16.288], [3.397, 3.395, 16.354], [6.006, 10.838, 16.246], [2.763, 8.503, 16.284], [5.386, 4.79, 16.315], [0.148, 1.139, 16.244], [6.468, 6.719, 16.624], [1.231, 3.039, 16.633], [3.811, 10.471, 16.604], [3.025, 6.077, 17.135], [5.618, 2.364, 17.033], [0.391, 9.788, 17.062], [4.926, 8.906, 17.342], [7.558, 5.183, 17.367], [2.319, 1.461, 17.335], [1.48, 8.232, 17.822], [4.11, 4.524, 17.85], [6.723, 0.83, 17.799], [5.192, 6.443, 18.153], [7.791, 2.734, 18.133], [2.566, 10.134, 18.138], [7.161, 7.851, 18.135], [1.925, 4.146, 18.174], [4.55, 0.45, 18.124], [1.256, 6.453, 18.851], [3.877, 2.733, 18.84], [6.487, 10.144, 18.826], [3.238, 7.85, 18.848], [5.859, 4.124, 18.848], [0.626, 0.448, 18.836], [5.399, 8.227, 19.155], [0.175, 4.509, 19.178], [2.803, 0.826, 19.157], [3.637, 5.178, 19.657], [6.254, 1.484, 19.628], [1.012, 8.895, 19.635], [4.313, 9.781, 19.899], [6.92, 6.065, 19.895], [1.705, 2.372, 19.906], [2.535, 6.733, 20.377], [5.148, 3.027, 20.38], [7.758, 10.445, 20.356], [6.671, 8.512, 20.686], [1.452, 4.812, 20.701], [4.082, 1.127, 20.688], [4.694, 7.115, 20.694], [7.322, 3.406, 20.707], [2.103, 10.821, 20.694], [0.774, 7.115, 21.386], [3.395, 3.425, 21.414], [6.022, 10.812, 21.387], [2.756, 8.516, 21.39], [5.374, 4.804, 21.402], [0.169, 1.123, 21.397], [6.438, 6.725, 21.701], [1.248, 3.032, 21.732], [3.85, 10.447, 21.72], [2.991, 6.058, 22.194], [5.613, 2.389, 22.206], [0.414, 9.746, 22.15], [4.918, 8.881, 22.45], [7.544, 5.184, 22.438], [2.382, 1.491, 22.458], [1.483, 8.219, 22.905], [4.102, 4.5, 22.954], [6.722, 0.843, 22.91], [5.156, 6.425, 23.237], [7.792, 2.758, 23.259], [2.603, 10.135, 23.272], [7.113, 7.84, 23.226], [1.936, 4.134, 23.293], [4.588, 0.44, 23.262]]}, "structure_relaxed_in_r2scan": {"lattice_angstrom": [[7.841, 0.0, 0.0], [0.0, 11.089, 0.0], [2.137, 2.614, 39.465]], "species": ["Ni", "Ni", "Ni", "Ni", "Ni", "Ni", "B", "B", "B", "Ni", "Ni", "Ni", "Ni", "Ni", "Ni", "B", "B", "B", "Ni", "Ni", "Ni", "Ni", "Ni", "Ni", "Ni", "Ni", "Ni", "Ni", "Ni", "Ni", "Si", "Si", "Si", "Si", "Ge", "Si", "Ge", "Ge", "Ge", "Ge", "Ge", "Ge", "Si", "Si", "Ge", "Si", "Si", "Si", "Si", "Si", "Si", "Ge", "Ge", "Ge", "Ge", "Si", "Si", "Si", "Si", "Ge", "Ge", "Ge", "Ge", "Si", "Si", "Si", "Si", "Ge", "Ge", "Ge", "Ge", "Si", "Si", "Si", "Si", "Ge", "Ge", "Ge", "Ge", "Si", "Si", "Si", "Si", "Ge", "Ge", "Ge", "Ge", "Si", "Si", "Si", "Si", "Ge", "Ge", "Ge", "Ge", "Si", "Si", "Si", "Si", "Ge", "Ge", "Ge", "Ge", "Si", "Si", "Si", "Si", "Ge", "Ge", "Ge", "Ge", "Ge", "Si", "Ge", "Ge", "Ge", "Si", "Si", "Si", "Ge", "Si", "Si", "Si", "Si", "Ge", "Ge", "Ge", "Ge", "Si", "Ge", "Ge", "Si", "Ge", "Si", "Si", "Si", "Ni", "Ni", "Ni", "Ni", "Ni", "Ni", "Ni", "Ni", "Ni", "Ni", "Ni", "Ni", "B", "B", "B", "Ni", "Ni", "Ni", "Ni", "Ni", "Ni", "B", "B", "B", "Ni", "Ni", "Ni", "Ni", "Ni", "Ni", "Ni", "Ni", "Ni", "Ni", "Ni", "Ni", "B", "B", "B", "Ni", "Ni", "Ni", "Ni", "Ni", "Ni", "B", "B", "B", "Ni", "Ni", "Ni", "Ni", "Ni", "Ni", "Ni", "Ni", "Ni", "Ni", "Ni", "Ni", "B", "B", "B", "Ni", "Ni", "Ni", "Ni", "Ni", "Ni", "B", "B", "B", "Ni", "Ni", "Ni", "Ni", "Ni", "Ni", "Ni", "Ni", "Ni", "Ni", "Ni", "Ni", "B", "B", "B", "Ni", "Ni", "Ni", "Ni", "Ni", "Ni", "B", "B", "B", "Ni", "Ni", "Ni", "Ni", "Ni", "Ni"], "cartesian_positions_angstrom": [[6.376, 8.926, -15.642], [4.356, 7.522, -15.624], [6.907, 3.874, -15.57], [3.706, 1.544, -15.52], [1.058, 5.254, -15.548], [1.767, 11.204, -15.483], [5.841, 1.959, -15.245], [3.206, 5.554, -15.227], [0.743, 9.306, -15.216], [6.613, 6.349, -14.832], [1.5, 2.594, -14.734], [4.218, 9.859, -14.721], [7.404, 10.814, -14.56], [4.724, 3.519, -14.536], [2.22, 7.15, -14.472], [5.566, 8.006, -14.13], [0.313, 4.164, -14.044], [3.092, 0.387, -13.957], [4.47, 5.954, -13.739], [5.156, 0.772, -13.679], [7.809, 8.228, -13.688], [7.174, 2.288, -13.725], [2.395, 4.525, -13.63], [2.052, 9.597, -13.533], [0.442, 5.978, -13.131], [1.279, 0.784, -13.092], [3.354, 2.247, -13.02], [6.318, 4.541, -12.983], [3.977, 8.128, -12.918], [5.992, 9.538, -12.81], [6.189, 6.983, -12.386], [6.979, 0.463, -12.447], [1.887, 7.497, -12.268], [5.518, 2.526, -12.148], [3.894, 10.294, -12.106], [1.578, 2.526, -11.805], [4.025, 4.469, -11.983], [0.419, 9.638, -11.756], [0.219, 4.355, -11.515], [5.862, 1.46, -9.894], [1.941, 1.438, -9.7], [5.918, 6.855, -9.914], [0.026, 11.088, -9.795], [3.889, 11.173, -9.847], [1.998, 6.939, -9.861], [3.931, 5.502, -9.794], [0.047, 5.581, -9.531], [5.87, 8.308, -7.963], [1.979, 8.351, -7.91], [5.903, 2.771, -7.848], [1.977, 2.774, -7.747], [3.937, 9.724, -7.918], [7.82, 9.689, -7.852], [3.935, 4.143, -7.826], [0.023, 4.126, -7.694], [-0.0, -0.014, -5.885], [-0.006, 5.585, -5.831], [3.94, -0.026, -5.905], [3.93, 5.556, -5.885], [5.871, 6.965, -5.93], [5.884, 1.374, -5.889], [1.971, 6.957, -5.918], [1.979, 1.348, -5.847], [1.96, 2.772, -3.921], [1.96, 8.317, -3.921], [5.881, 2.772, -3.921], [5.881, 8.317, -3.921], [0.0, 9.703, -3.921], [0.0, 4.158, -3.921], [3.921, 9.703, -3.921], [3.921, 4.158, -3.921], [3.921, 5.545, -1.96], [3.921, 0.0, -1.96], [0.0, 5.545, -1.96], [0.0, 0.0, -1.96], [1.96, 1.386, -1.96], [1.96, 6.931, -1.96], [5.881, 1.386, -1.96], [5.881, 6.931, -1.96], [5.881, 8.317, 0.0], [5.881, 2.772, 0.0], [1.96, 8.317, 0.0], [1.96, 2.772, 0.0], [3.921, 4.158, 0.0], [3.921, 9.703, 0.0], [0.0, 4.158, 0.0], [0.0, 9.703, 0.0], [0.0, 0.0, 1.96], [0.0, 5.545, 1.96], [3.921, 0.0, 1.96], [3.921, 5.545, 1.96], [5.881, 6.931, 1.96], [5.881, 1.386, 1.96], [1.96, 6.931, 1.96], [1.96, 1.386, 1.96], [1.96, 2.772, 3.921], [1.96, 8.317, 3.921], [5.881, 2.772, 3.921], [5.881, 8.317, 3.921], [0.0, 9.703, 3.921], [0.0, 4.158, 3.921], [3.921, 9.703, 3.921], [3.921, 4.158, 3.921], [3.913, 5.528, 5.879], [3.906, 0.039, 5.843], [0.012, 5.516, 5.924], [0.004, 0.004, 5.888], [1.941, 1.411, 5.914], [1.957, 6.922, 5.898], [5.889, 1.404, 5.918], [5.89, 6.896, 5.836], [3.907, 9.708, 7.741], [5.867, 8.356, 7.707], [3.898, 4.114, 7.822], [0.008, 9.688, 7.84], [0.012, 4.159, 7.945], [1.972, 8.307, 7.871], [5.895, 2.781, 7.92], [1.944, 2.743, 7.939], [5.854, 6.925, 9.562], [3.946, 11.104, 9.652], [3.932, 5.506, 9.75], [0.0, 11.05, 9.814], [7.826, 5.639, 9.865], [5.902, 1.391, 9.896], [1.976, 1.331, 9.912], [1.974, 6.993, 9.922], [4.2, 9.87, 11.642], [5.575, 8.023, 11.633], [4.298, 4.151, 11.76], [0.133, 10.042, 12.023], [1.636, 8.092, 12.174], [7.423, 5.339, 12.269], [1.904, 1.989, 12.286], [5.816, 1.992, 12.297], [3.107, 6.076, 12.597], [1.966, 4.188, 12.944], [7.275, 7.848, 12.984], [7.795, 2.808, 13.04], [2.406, 10.136, 13.004], [5.245, 6.402, 13.113], [4.516, 0.372, 13.218], [3.821, 2.638, 13.516], [5.843, 4.073, 13.633], [0.613, 0.554, 13.707], [6.441, 10.086, 13.757], [3.304, 7.935, 13.768], [1.255, 6.426, 13.787], [2.718, 0.855, 13.979], [5.477, 8.192, 14.081], [0.331, 4.442, 14.136], [6.242, 1.507, 14.494], [3.683, 5.041, 14.588], [1.033, 8.859, 14.569], [1.691, 2.465, 14.793], [6.956, 6.004, 14.844], [4.328, 9.745, 14.845], [5.085, 3.05, 15.234], [7.762, 10.434, 15.247], [2.617, 6.697, 15.301], [2.091, 10.802, 15.534], [4.037, 1.142, 15.544], [4.731, 7.063, 15.584], [7.316, 3.431, 15.598], [6.707, 8.483, 15.609], [1.506, 4.824, 15.663], [0.814, 7.105, 16.296], [3.404, 3.378, 16.35], [6.015, 10.818, 16.279], [2.78, 8.494, 16.304], [5.393, 4.771, 16.317], [0.154, 1.13, 16.257], [6.468, 6.725, 16.631], [1.229, 3.032, 16.641], [3.818, 10.472, 16.615], [3.02, 6.081, 17.132], [5.611, 2.356, 17.054], [0.393, 9.798, 17.077], [4.935, 8.894, 17.329], [7.559, 5.189, 17.353], [2.327, 1.456, 17.322], [1.476, 8.239, 17.821], [4.101, 4.523, 17.84], [6.728, 0.831, 17.804], [5.184, 6.449, 18.138], [7.783, 2.746, 18.126], [2.561, 10.143, 18.128], [7.157, 7.861, 18.123], [1.921, 4.153, 18.158], [4.546, 0.455, 18.13], [1.25, 6.459, 18.845], [3.872, 2.741, 18.839], [6.484, 10.148, 18.823], [3.234, 7.854, 18.838], [5.852, 4.134, 18.836], [0.626, 0.459, 18.834], [5.399, 8.221, 19.147], [0.173, 4.516, 19.166], [2.798, 0.83, 19.15], [3.64, 5.177, 19.649], [6.262, 1.476, 19.631], [1.013, 8.891, 19.632], [4.313, 9.778, 19.878], [6.915, 6.072, 19.87], [1.7, 2.381, 19.88], [2.538, 6.732, 20.36], [5.156, 3.028, 20.364], [7.762, 10.444, 20.342], [6.676, 8.508, 20.668], [1.46, 4.805, 20.681], [4.091, 1.12, 20.668], [4.698, 7.11, 20.676], [7.326, 3.399, 20.681], [2.109, 10.811, 20.673], [0.777, 7.104, 21.367], [3.402, 3.412, 21.396], [6.028, 10.804, 21.371], [2.759, 8.51, 21.365], [5.378, 4.801, 21.384], [0.179, 1.115, 21.383], [6.442, 6.722, 21.678], [1.247, 3.03, 21.708], [3.856, 10.45, 21.694], [2.985, 6.068, 22.182], [5.613, 2.394, 22.193], [0.409, 9.752, 22.138], [4.915, 8.883, 22.419], [7.543, 5.176, 22.4], [2.382, 1.487, 22.421], [1.48, 8.222, 22.864], [4.098, 4.508, 22.914], [6.723, 0.847, 22.873], [5.14, 6.447, 23.196], [7.785, 2.766, 23.226], [2.596, 10.147, 23.225], [7.108, 7.847, 23.193], [1.927, 4.16, 23.242], [4.579, 0.456, 23.23]]}}, {"contact_face": "(110)", "contact_strains_percent": [2.5, -2.3], "area_angstrom2": 108.7, "formula": "B38Ge65Ni125Si65", "electron_barrier_eV": 0.73, "hole_barrier_eV": 0.31, "interface_energy_J_per_m2": 0.68, "k_mesh": [4, 2, 1], "largest_force_eV_per_angstrom": 0.081, "relaxation_settled": true, "thickest_mixed_layer_angstrom": 1.9, "contact_atoms": 163, "contact_atoms_over_3.6_angstrom_from_the_semiconductors": 96, "structure_from_the_learned_potential": {"lattice_angstrom": [[-7.841, 5.545, 0.0], [-3.921, -11.089, 0.0], [-0.493, 6.4, 38.802]], "species": ["B", "Ni", "B", "B", "Ni", "Ni", "Ni", "Ni", "Ni", "Ni", "Ni", "Ni", "Ni", "Ni", "Ni", "Ni", "Ni", "B", "Ni", "B", "B", "Ni", "Ni", "B", "Ni", "B", "Ni", "Ni", "B", "Ni", "Ni", "Ni", "Ni", "Ni", "Ge", "Ni", "Si", "Ni", "Ni", "Ni", "Si", "Ni", "Si", "Si", "Ni", "Ge", "Ge", "Si", "Ni", "Ni", "Ge", "Ni", "Ge", "Ni", "Ge", "Si", "Si", "Ge", "Si", "Ge", "Ge", "Ge", "Si", "Si", "Si", "Ge", "Si", "Ge", "Si", "Si", "Si", "Ge", "Ge", "Ge", "Si", "Si", "Si", "Si", "Si", "Ge", "Ge", "Ge", "Ge", "Ge", "Si", "Si", "Si", "Si", "Si", "Ge", "Ge", "Ge", "Ge", "Ge", "Si", "Si", "Si", "Si", "Si", "Ge", "Ge", "Ge", "Ge", "Ge", "Si", "Si", "Si", "Si", "Si", "Ge", "Ge", "Ge", "Ge", "Ge", "Si", "Si", "Si", "Si", "Si", "Ge", "Ge", "Ge", "Ge", "Ge", "Si", "Si", "Si", "Si", "Si", "Ge", "Ge", "Ge", "Ge", "Ge", "Si", "Si", "Si", "Si", "Si", "Ge", "Ge", "Ge", "Ge", "Ge", "Ge", "Ge", "Si", "Si", "Ge", "Si", "Si", "Ge", "Ge", "Si", "Si", "Si", "Ge", "Ge", "Ge", "Si", "Ge", "Si", "Ge", "Si", "Ge", "Ge", "Ni", "Si", "Si", "Ni", "Si", "Ni", "Ge", "Si", "Ge", "Ge", "Si", "Ni", "Ni", "Ni", "Ni", "Ni", "Ni", "Ni", "Ni", "Ni", "Ni", "Ni", "Ni", "B", "Ni", "Ni", "B", "Ni", "B", "B", "B", "Ni", "Ni", "B", "B", "Ni", "B", "Ni", "Ni", "Ni", "Ni", "Ni", "Ni", "Ni", "Ni", "Ni", "Ni", "Ni", "Ni", "B", "B", "B", "Ni", "Ni", "Ni", "Ni", "Ni", "Ni", "B", "B", "B", "Ni", "Ni", "Ni", "Ni", "Ni", "Ni", "Ni", "Ni", "Ni", "Ni", "Ni", "Ni", "B", "B", "B", "Ni", "Ni", "Ni", "Ni", "Ni", "Ni", "B", "B", "B", "Ni", "Ni", "Ni", "Ni", "Ni", "Ni", "Ni", "Ni", "Ni", "Ni", "Ni", "Ni", "B", "B", "B", "Ni", "Ni", "Ni", "Ni", "Ni", "Ni", "B", "B", "B", "Ni", "Ni", "Ni", "Ni", "Ni", "Ni", "Ni", "Ni", "Ni", "Ni", "Ni", "Ni", "B", "B", "B", "Ni", "Ni", "Ni"], "cartesian_positions_angstrom": [[-7.077, -0.857, -15.98], [-11.527, -4.76, -15.675], [-3.356, 0.836, -15.636], [-3.155, -8.334, -15.662], [-7.458, -2.854, -15.68], [-3.822, -1.145, -15.603], [-1.802, -2.81, -15.334], [-9.526, -6.354, -15.297], [-4.493, -6.845, -15.262], [-4.538, 2.397, -15.19], [-5.563, -4.447, -15.185], [-8.362, 0.489, -15.183], [-3.034, -4.889, -15.139], [-5.813, -9.005, -15.088], [-6.972, 2.544, -15.073], [-6.981, -6.566, -15.009], [-9.646, -1.544, -14.773], [-7.608, -4.66, -14.764], [-5.88, 0.202, -14.818], [-3.928, -3.073, -14.756], [-7.534, 4.456, -14.677], [-1.628, -0.38, -14.641], [-9.516, -4.031, -14.648], [-7.516, -1.306, -14.366], [-5.642, -2.228, -13.892], [-5.591, -7.511, -13.794], [-3.669, 0.524, -13.623], [-3.776, -8.537, -13.657], [-7.601, 1.404, -13.581], [-3.121, -1.852, -13.378], [-8.468, 3.28, -13.222], [-7.986, -2.85, -13.205], [-7.343, -8.006, -13.152], [-11.494, -5.356, -13.122], [-3.405, -6.2, -13.127], [-5.911, 3.872, -13.063], [-5.468, 1.682, -13.059], [-8.074, -5.386, -12.987], [-4.083, -4.005, -12.954], [-9.423, 0.92, -12.983], [-5.626, -9.684, -12.87], [-7.182, -0.416, -12.623], [-6.258, -4.014, -12.404], [-9.88, -3.896, -12.355], [-5.605, -6.257, -12.26], [-4.877, -1.037, -12.072], [-9.123, -1.393, -11.702], [-2.215, -2.841, -11.642], [-7.296, 1.786, -11.572], [-1.879, -0.422, -11.404], [-7.398, 4.122, -11.318], [-3.501, 1.592, -11.232], [-8.177, -7.184, -11.256], [-3.503, -7.714, -11.23], [-5.375, -8.981, -10.171], [-7.854, 0.045, -10.125], [-3.807, -0.302, -10.057], [-5.908, -4.309, -9.97], [-4.0, -5.867, -9.929], [-5.604, 1.569, -9.916], [-2.105, -4.272, -9.74], [-10.028, -4.136, -9.813], [-7.982, -5.491, -9.628], [-0.232, -0.002, -9.595], [-5.878, -2.81, -8.006], [-7.793, -1.338, -8.034], [-5.869, -8.283, -7.853], [-3.911, -1.426, -7.915], [-5.852, 2.774, -7.837], [-1.993, -2.857, -7.801], [-9.813, -2.697, -7.884], [-3.942, -6.888, -7.761], [-7.841, -6.91, -7.722], [-7.883, 4.076, -7.739], [-3.929, -0.027, -5.93], [-7.833, -5.498, -5.828], [0.006, 0.008, -5.861], [-3.94, -5.509, -5.842], [-7.822, -0.046, -5.948], [-5.883, -4.101, -5.928], [-5.881, 1.37, -5.893], [-1.949, -4.2, -5.843], [-1.971, 1.375, -5.912], [-9.789, -4.122, -5.91], [-5.881, -8.317, -3.921], [-5.881, -2.772, -3.921], [-9.802, -2.772, -3.921], [-1.96, -2.772, -3.921], [-5.881, 2.772, -3.921], [-3.921, -1.386, -3.921], [-7.841, -6.931, -3.921], [-7.841, 4.158, -3.921], [-3.921, -6.931, -3.921], [-7.841, -1.386, -3.921], [-3.921, -5.545, -1.96], [-3.921, 0.0, -1.96], [-7.841, 0.0, -1.96], [-11.762, -5.545, -1.96], [-7.841, -5.545, -1.96], [-1.96, 1.386, -1.96], [-5.881, -4.158, -1.96], [-9.802, -4.158, -1.96], [-1.96, -4.158, -1.96], [-5.881, 1.386, -1.96], [-1.96, -2.772, 0.0], [-5.881, -8.317, 0.0], [-5.881, 2.772, 0.0], [-9.802, -2.772, 0.0], [-5.881, -2.772, 0.0], [-3.921, -6.931, 0.0], [-3.921, -1.386, 0.0], [-7.841, -1.386, 0.0], [-7.841, 4.158, 0.0], [-7.841, -6.931, 0.0], [-11.762, -5.545, 1.96], [-3.921, -5.545, 1.96], [-7.841, -5.545, 1.96], [-7.841, 0.0, 1.96], [-3.921, 0.0, 1.96], [-1.96, -4.158, 1.96], [-1.96, 1.386, 1.96], [-5.881, 1.386, 1.96], [-9.802, -4.158, 1.96], [-5.881, -4.158, 1.96], [-9.802, -2.772, 3.921], [-1.96, -2.772, 3.921], [-5.881, -2.772, 3.921], [-5.881, 2.772, 3.921], [-5.881, -8.317, 3.921], [-7.841, 4.158, 3.921], [-3.921, -6.931, 3.921], [-7.841, -6.931, 3.921], [-7.841, -1.386, 3.921], [-3.921, -1.386, 3.921], [-7.856, -0.038, 5.917], [0.013, -0.004, 5.908], [-3.924, 0.016, 5.853], [-7.855, -5.532, 5.859], [-3.926, -5.544, 5.899], [-9.812, -4.125, 5.943], [-1.951, -4.17, 5.874], [-5.888, -4.154, 5.895], [-5.907, 1.367, 5.865], [-1.943, 1.38, 5.871], [-7.846, -7.007, 7.741], [-3.909, -1.407, 7.768], [-1.935, -2.739, 7.797], [-5.913, 2.76, 7.807], [-3.927, -6.918, 7.883], [-5.883, -2.758, 7.858], [-5.853, -8.346, 7.843], [-7.864, -1.401, 7.93], [-7.827, 4.189, 7.908], [-9.836, -2.776, 7.985], [-7.941, -5.47, 9.529], [-3.903, -0.01, 9.676], [-1.992, -4.119, 9.722], [-5.862, 1.325, 9.701], [-1.89, 1.318, 9.768], [-4.044, -5.518, 9.861], [-5.998, -4.107, 9.861], [-7.875, -0.009, 9.916], [-9.865, -4.137, 10.006], [-7.793, 5.366, 10.049], [-8.303, -6.49, 11.587], [-4.153, -1.386, 11.605], [-3.357, -3.622, 11.793], [-5.842, -8.437, 11.777], [-5.647, 2.444, 11.821], [-5.635, -6.215, 11.843], [-8.885, 2.249, 11.862], [-7.396, 3.998, 11.941], [-3.275, -6.299, 11.982], [-5.782, -3.342, 12.179], [-7.956, -0.562, 12.34], [-1.455, -0.388, 12.481], [-9.27, -3.948, 12.517], [-7.282, -4.998, 13.14], [-5.819, -0.849, 13.162], [-7.226, 1.622, 13.305], [-7.39, -7.645, 13.296], [-1.889, -4.847, 13.414], [-9.737, -1.909, 13.454], [-4.592, 1.221, 13.414], [-7.437, -2.613, 13.506], [-11.306, -4.514, 13.522], [-4.476, -7.691, 13.551], [-2.144, 1.432, 13.601], [-4.666, -4.716, 13.633], [-3.343, -3.013, 13.731], [-3.353, -0.928, 13.724], [-9.529, -6.281, 13.768], [-7.578, 4.653, 13.908], [-1.392, -2.455, 13.998], [-5.971, -6.365, 13.997], [-5.652, 2.719, 14.055], [-3.222, -6.159, 14.268], [-5.005, -2.464, 14.828], [-8.994, -4.076, 14.833], [-4.905, -0.398, 14.95], [-4.652, -9.369, 15.013], [-1.198, -0.287, 15.075], [-8.541, -2.194, 15.174], [-7.059, 3.496, 15.355], [-3.095, -3.98, 15.43], [-7.097, -5.667, 15.459], [-6.052, -7.981, 15.46], [-5.937, 1.246, 15.487], [-7.031, -0.928, 15.506], [-8.368, 1.292, 15.543], [-3.142, -8.23, 15.581], [-9.697, -0.604, 15.616], [-4.539, 3.233, 15.556], [-4.59, -6.105, 15.62], [-3.397, 0.892, 15.638], [-9.032, -5.991, 15.862], [-5.093, -4.221, 15.918], [-1.116, -2.439, 16.049], [-10.846, -5.146, 16.008], [-6.943, -3.321, 16.046], [-2.992, -1.572, 16.058], [-5.037, -0.487, 16.968], [-8.938, -2.314, 17.089], [-5.073, -9.671, 16.942], [-6.897, 0.404, 17.07], [-2.951, -6.978, 17.148], [-6.929, -8.82, 17.08], [-4.837, -2.892, 17.399], [-8.742, -4.722, 17.382], [-0.893, -1.013, 17.421], [-7.455, 2.296, 17.522], [-3.534, -5.116, 17.579], [-7.441, -6.935, 17.544], [-5.984, -5.033, 17.579], [-5.975, 4.208, 17.536], [-2.081, -3.206, 17.618], [-8.785, 0.094, 17.749], [-4.892, -7.332, 17.691], [-4.902, 1.911, 17.677], [-7.263, -3.524, 18.035], [-11.16, -5.374, 17.998], [-3.382, -1.695, 18.034], [-6.89, -1.536, 18.068], [-10.85, -3.386, 18.047], [-2.989, 0.284, 18.034], [-6.543, 0.611, 19.079], [-2.597, -6.781, 19.103], [-6.542, -8.646, 19.059], [-6.185, 2.595, 19.077], [-2.286, -4.787, 19.125], [-6.185, -6.657, 19.082], [-4.636, -0.993, 19.457], [-8.531, -2.854, 19.477], [-4.633, -10.246, 19.398], [-7.455, 4.101, 19.499], [-3.575, -3.282, 19.546], [-7.462, -5.139, 19.518], [-6.003, -3.244, 19.618], [-9.904, -5.069, 19.557], [-2.079, -1.408, 19.564], [-8.631, 1.934, 19.69], [-4.729, -5.459, 19.706], [-8.634, -7.299, 19.677], [-6.558, -1.362, 20.055], [-10.448, -3.188, 20.025], [-2.624, 0.475, 20.018], [-8.412, -0.46, 20.197], [-4.479, -7.861, 20.133], [-4.479, 1.361, 20.158], [-6.532, 2.38, 21.047], [-2.657, -4.976, 21.078], [-6.526, -6.852, 21.037], [-8.385, 3.285, 21.127], [-4.535, -4.104, 21.154], [-8.339, -5.937, 21.162], [-6.349, -0.017, 21.54], [-10.21, -1.835, 21.52], [-6.258, -9.262, 21.494], [-1.121, -0.401, 21.519], [-5.031, -2.211, 21.595], [-9.011, -4.098, 21.628], [-7.506, -2.222, 21.632], [-3.575, -9.547, 21.596], [-3.518, -0.34, 21.66], [-2.469, -2.62, 21.701], [-6.468, -4.507, 21.763], [-10.251, -6.368, 21.615], [-8.667, -0.679, 22.188], [-4.798, -8.053, 22.118], [-4.844, 1.153, 22.134], [-8.418, 1.357, 22.124], [-4.517, -6.077, 22.164], [-4.447, 3.124, 22.067]]}, "structure_relaxed_in_r2scan": {"lattice_angstrom": [[-7.841, 5.545, 0.0], [-3.921, -11.089, 0.0], [-0.453, 6.327, 38.759]], "species": ["B", "Ni", "B", "B", "Ni", "Ni", "Ni", "Ni", "Ni", "Ni", "Ni", "Ni", "Ni", "Ni", "Ni", "Ni", "Ni", "B", "Ni", "B", "B", "Ni", "Ni", "B", "Ni", "B", "Ni", "Ni", "B", "Ni", "Ni", "Ni", "Ni", "Ni", "Ge", "Ni", "Si", "Ni", "Ni", "Ni", "Si", "Ni", "Si", "Si", "Ni", "Ge", "Ge", "Si", "Ni", "Ni", "Ge", "Ni", "Ge", "Ni", "Ge", "Si", "Si", "Ge", "Si", "Ge", "Ge", "Ge", "Si", "Si", "Si", "Ge", "Si", "Ge", "Si", "Si", "Si", "Ge", "Ge", "Ge", "Si", "Si", "Si", "Si", "Si", "Ge", "Ge", "Ge", "Ge", "Ge", "Si", "Si", "Si", "Si", "Si", "Ge", "Ge", "Ge", "Ge", "Ge", "Si", "Si", "Si", "Si", "Si", "Ge", "Ge", "Ge", "Ge", "Ge", "Si", "Si", "Si", "Si", "Si", "Ge", "Ge", "Ge", "Ge", "Ge", "Si", "Si", "Si", "Si", "Si", "Ge", "Ge", "Ge", "Ge", "Ge", "Si", "Si", "Si", "Si", "Si", "Ge", "Ge", "Ge", "Ge", "Ge", "Si", "Si", "Si", "Si", "Si", "Ge", "Ge", "Ge", "Ge", "Ge", "Ge", "Ge", "Si", "Si", "Ge", "Si", "Si", "Ge", "Ge", "Si", "Si", "Si", "Ge", "Ge", "Ge", "Si", "Ge", "Si", "Ge", "Si", "Ge", "Ge", "Ni", "Si", "Si", "Ni", "Si", "Ni", "Ge", "Si", "Ge", "Ge", "Si", "Ni", "Ni", "Ni", "Ni", "Ni", "Ni", "Ni", "Ni", "Ni", "Ni", "Ni", "Ni", "B", "Ni", "Ni", "B", "Ni", "B", "B", "B", "Ni", "Ni", "B", "B", "Ni", "B", "Ni", "Ni", "Ni", "Ni", "Ni", "Ni", "Ni", "Ni", "Ni", "Ni", "Ni", "Ni", "B", "B", "B", "Ni", "Ni", "Ni", "Ni", "Ni", "Ni", "B", "B", "B", "Ni", "Ni", "Ni", "Ni", "Ni", "Ni", "Ni", "Ni", "Ni", "Ni", "Ni", "Ni", "B", "B", "B", "Ni", "Ni", "Ni", "Ni", "Ni", "Ni", "B", "B", "B", "Ni", "Ni", "Ni", "Ni", "Ni", "Ni", "Ni", "Ni", "Ni", "Ni", "Ni", "Ni", "B", "B", "B", "Ni", "Ni", "Ni", "Ni", "Ni", "Ni", "B", "B", "B", "Ni", "Ni", "Ni", "Ni", "Ni", "Ni", "Ni", "Ni", "Ni", "Ni", "Ni", "Ni", "B", "B", "B", "Ni", "Ni", "Ni"], "cartesian_positions_angstrom": [[-7.081, -0.835, -15.964], [-11.54, -4.749, -15.649], [-3.362, 0.861, -15.602], [-3.198, -8.326, -15.65], [-7.436, -2.839, -15.676], [-3.802, -1.125, -15.596], [-1.816, -2.78, -15.299], [-9.577, -6.351, -15.343], [-4.528, -6.835, -15.248], [-4.552, 2.414, -15.176], [-5.56, -4.433, -15.144], [-8.388, 0.476, -15.153], [-3.054, -4.879, -15.125], [-5.824, -8.972, -15.044], [-6.992, 2.534, -15.044], [-7.009, -6.559, -14.994], [-9.668, -1.57, -14.797], [-7.574, -4.63, -14.721], [-5.867, 0.216, -14.827], [-3.912, -3.049, -14.734], [-7.563, 4.454, -14.636], [-1.633, -0.361, -14.612], [-9.499, -4.059, -14.666], [-7.522, -1.305, -14.369], [-5.647, -2.223, -13.882], [-5.569, -7.461, -13.712], [-3.684, 0.549, -13.608], [-3.755, -8.553, -13.657], [-7.637, 1.412, -13.546], [-3.151, -1.804, -13.338], [-8.466, 3.268, -13.189], [-7.986, -2.855, -13.214], [-7.34, -7.99, -13.135], [-11.512, -5.353, -13.079], [-3.429, -6.211, -13.13], [-5.885, 3.906, -13.122], [-5.492, 1.705, -13.048], [-8.048, -5.385, -12.969], [-4.065, -3.992, -12.96], [-9.454, 0.914, -12.935], [-5.637, -9.664, -12.841], [-7.23, -0.417, -12.64], [-6.245, -4.019, -12.43], [-9.859, -3.924, -12.366], [-5.605, -6.257, -12.122], [-4.951, -0.995, -12.059], [-9.148, -1.449, -11.672], [-2.203, -2.788, -11.614], [-7.321, 1.748, -11.533], [-1.863, -0.403, -11.36], [-7.338, 4.084, -11.305], [-3.555, 1.578, -11.24], [-8.232, -7.195, -11.223], [-3.568, -7.745, -11.241], [-5.408, -9.057, -10.137], [-7.881, 0.016, -10.134], [-3.796, -0.323, -10.066], [-5.894, -4.303, -9.968], [-4.006, -5.896, -9.926], [-5.586, 1.655, -9.921], [-2.135, -4.283, -9.76], [-9.993, -4.127, -9.803], [-7.963, -5.478, -9.62], [-0.174, -0.017, -9.604], [-5.864, -2.808, -7.989], [-7.786, -1.339, -8.02], [-5.862, -8.309, -7.83], [-3.908, -1.417, -7.897], [-5.844, 2.789, -7.811], [-1.992, -2.864, -7.809], [-9.809, -2.704, -7.871], [-3.941, -6.903, -7.762], [-7.823, -6.91, -7.715], [-7.881, 4.072, -7.742], [-3.925, -0.023, -5.913], [-7.823, -5.498, -5.822], [0.01, 0.0, -5.86], [-3.936, -5.514, -5.844], [-7.821, -0.035, -5.941], [-5.876, -4.108, -5.922], [-5.877, 1.366, -5.882], [-1.951, -4.197, -5.844], [-1.966, 1.36, -5.895], [-9.786, -4.13, -5.908], [-5.881, -8.317, -3.921], [-5.881, -2.772, -3.921], [-9.802, -2.772, -3.921], [-1.96, -2.772, -3.921], [-5.881, 2.772, -3.921], [-3.921, -1.386, -3.921], [-7.841, -6.931, -3.921], [-7.841, 4.158, -3.921], [-3.921, -6.931, -3.921], [-7.841, -1.386, -3.921], [-3.921, -5.545, -1.96], [-3.921, 0.0, -1.96], [-7.841, 0.0, -1.96], [-11.762, -5.545, -1.96], [-7.841, -5.545, -1.96], [-1.96, 1.386, -1.96], [-5.881, -4.158, -1.96], [-9.802, -4.158, -1.96], [-1.96, -4.158, -1.96], [-5.881, 1.386, -1.96], [-1.96, -2.772, 0.0], [-5.881, -8.317, 0.0], [-5.881, 2.772, 0.0], [-9.802, -2.772, 0.0], [-5.881, -2.772, 0.0], [-3.921, -6.931, 0.0], [-3.921, -1.386, 0.0], [-7.841, -1.386, 0.0], [-7.841, 4.158, 0.0], [-7.841, -6.931, 0.0], [-11.762, -5.545, 1.96], [-3.921, -5.545, 1.96], [-7.841, -5.545, 1.96], [-7.841, 0.0, 1.96], [-3.921, 0.0, 1.96], [-1.96, -4.158, 1.96], [-1.96, 1.386, 1.96], [-5.881, 1.386, 1.96], [-9.802, -4.158, 1.96], [-5.881, -4.158, 1.96], [-9.802, -2.772, 3.921], [-1.96, -2.772, 3.921], [-5.881, -2.772, 3.921], [-5.881, 2.772, 3.921], [-5.881, -8.317, 3.921], [-7.841, 4.158, 3.921], [-3.921, -6.931, 3.921], [-7.841, -6.931, 3.921], [-7.841, -1.386, 3.921], [-3.921, -1.386, 3.921], [-7.849, -0.033, 5.907], [0.01, 0.01, 5.891], [-3.926, 0.014, 5.85], [-7.85, -5.547, 5.87], [-3.918, -5.534, 5.888], [-9.805, -4.14, 5.924], [-1.944, -4.168, 5.877], [-5.891, -4.165, 5.887], [-5.904, 1.37, 5.858], [-1.95, 1.386, 5.873], [-7.847, -6.994, 7.777], [-3.919, -1.428, 7.748], [-1.919, -2.715, 7.784], [-5.919, 2.774, 7.788], [-3.909, -6.907, 7.863], [-5.894, -2.794, 7.863], [-5.848, -8.32, 7.832], [-7.87, -1.421, 7.9], [-7.822, 4.22, 7.89], [-9.834, -2.784, 7.943], [-7.94, -5.509, 9.624], [-3.899, 0.021, 9.609], [-1.958, -4.034, 9.761], [-5.899, 1.283, 9.636], [-1.887, 1.35, 9.77], [-3.944, -5.479, 9.818], [-5.972, -4.134, 9.901], [-7.904, -0.046, 9.885], [-9.843, -4.095, 10.002], [-7.774, 5.404, 10.02], [-8.526, -6.563, 11.644], [-4.204, -1.271, 11.562], [-3.254, -3.386, 11.935], [-5.874, -8.42, 11.795], [-5.744, 2.318, 11.758], [-5.657, -6.202, 11.863], [-8.762, 2.332, 11.861], [-7.256, 4.112, 11.922], [-3.324, -6.165, 12.018], [-5.743, -3.248, 12.158], [-7.971, -0.58, 12.304], [-1.395, -0.378, 12.474], [-9.253, -3.88, 12.512], [-7.305, -4.987, 13.104], [-5.828, -0.833, 13.157], [-7.22, 1.584, 13.328], [-7.385, -7.597, 13.318], [-1.866, -4.818, 13.414], [-9.757, -1.86, 13.44], [-4.618, 1.274, 13.424], [-7.442, -2.617, 13.508], [-11.276, -4.452, 13.549], [-4.498, -7.65, 13.558], [-2.139, 1.428, 13.594], [-4.694, -4.65, 13.643], [-3.375, -2.938, 13.852], [-3.346, -0.905, 13.678], [-9.511, -6.22, 13.855], [-7.549, 4.718, 13.926], [-1.405, -2.431, 13.962], [-5.969, -6.325, 13.984], [-5.693, 2.762, 14.058], [-3.23, -6.092, 14.27], [-5.025, -2.423, 14.865], [-8.994, -4.03, 14.875], [-4.899, -0.35, 14.926], [-4.674, -9.34, 15.018], [-1.183, -0.274, 15.082], [-8.542, -2.152, 15.154], [-7.078, 3.519, 15.363], [-3.104, -3.992, 15.449], [-7.104, -5.645, 15.447], [-6.065, -7.972, 15.465], [-5.942, 1.27, 15.496], [-7.037, -0.898, 15.47], [-8.377, 1.319, 15.579], [-3.15, -8.211, 15.57], [-9.708, -0.59, 15.621], [-4.549, 3.231, 15.556], [-4.614, -6.092, 15.613], [-3.386, 0.9, 15.629], [-9.03, -5.986, 15.895], [-5.119, -4.21, 15.923], [-1.137, -2.424, 16.028], [-10.843, -5.119, 16.019], [-6.95, -3.29, 16.061], [-3.003, -1.556, 16.034], [-5.048, -0.496, 16.951], [-8.956, -2.313, 17.076], [-5.081, -9.672, 16.952], [-6.894, 0.415, 17.062], [-2.969, -6.979, 17.143], [-6.93, -8.825, 17.077], [-4.837, -2.881, 17.401], [-8.736, -4.71, 17.396], [-0.906, -1.018, 17.418], [-7.444, 2.302, 17.534], [-3.548, -5.118, 17.584], [-7.447, -6.938, 17.527], [-5.994, -5.028, 17.576], [-5.985, 4.215, 17.537], [-2.081, -3.209, 17.604], [-8.779, 0.085, 17.73], [-4.903, -7.331, 17.678], [-4.901, 1.904, 17.663], [-7.264, -3.525, 18.042], [-11.175, -5.378, 17.998], [-3.368, -1.701, 18.019], [-6.906, -1.539, 18.059], [-10.866, -3.39, 18.044], [-3.003, 0.276, 18.03], [-6.518, 0.592, 19.058], [-2.587, -6.793, 19.092], [-6.525, -8.659, 19.042], [-6.175, 2.583, 19.076], [-2.278, -4.801, 19.098], [-6.199, -6.672, 19.072], [-4.628, -1.014, 19.45], [-8.537, -2.874, 19.482], [-4.634, -10.262, 19.405], [-7.456, 4.081, 19.492], [-3.574, -3.308, 19.526], [-7.455, -5.154, 19.525], [-6.0, -3.259, 19.599], [-9.905, -5.091, 19.544], [-2.079, -1.431, 19.555], [-8.625, 1.908, 19.674], [-4.734, -5.491, 19.698], [-8.608, -7.329, 19.661], [-6.546, -1.381, 20.036], [-10.457, -3.217, 20.008], [-2.626, 0.45, 19.997], [-8.392, -0.486, 20.179], [-4.466, -7.883, 20.129], [-4.466, 1.341, 20.141], [-6.524, 2.332, 21.034], [-2.65, -5.019, 21.035], [-6.51, -6.883, 21.031], [-8.362, 3.242, 21.113], [-4.506, -4.14, 21.14], [-8.32, -5.977, 21.141], [-6.338, -0.048, 21.521], [-10.19, -1.877, 21.502], [-6.254, -9.297, 21.476], [-1.102, -0.443, 21.51], [-5.009, -2.255, 21.57], [-8.981, -4.145, 21.614], [-7.48, -2.265, 21.612], [-3.552, -9.58, 21.592], [-3.504, -0.375, 21.631], [-2.451, -2.66, 21.674], [-6.43, -4.542, 21.749], [-10.227, -6.409, 21.571], [-8.632, -0.734, 22.161], [-4.788, -8.107, 22.112], [-4.821, 1.107, 22.117], [-8.413, 1.304, 22.116], [-4.49, -6.132, 22.159], [-4.439, 3.078, 22.044]]}}], "notes_on_the_results": {"notes": ["in 2 of its 3 cells the two crystals have mixed, so the interface isn't abrupt: the barrier there is that of the mixed layer found, and not of the contact's own crystal and face, and the interface energy includes the heat of that reaction, as far as this thin cell and short search let it go", "the search could add or remove atoms at the chemical potentials given, as if from a reservoir, and the interface energy includes what that gained; had the two crystals been their only source, with pure elements left over, the same cells would give 0.64 J/m², or less if those elements reacted in turn"]}, "run_times": ["structure search with the learned potential PET-MAD, 4 runs (189 to 293 atoms): 1,265 to 2,235 s each on 16 vCPUs (AMD EPYC).", "r²SCAN relaxation in our DFT code, 2 runs (246 to 293 atoms): 167 to 635 s each on 60 vCPUs (AMD EPYC).", "r²SCAN single point in our DFT code (246 atoms): 533 s on 60 vCPUs (AMD EPYC).", "r²SCAN relaxation in our DFT code (238 atoms): 539 s on 16 vCPUs (AMD EPYC).", "r²SCAN single point in our DFT code, 2 runs (238 to 293 atoms): 184 to 278 s each on 60 vCPUs (AMD EPYC)."]}